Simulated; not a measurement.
{"formula": "Au2SbSe", "space_group": "R-3m", "property": "electric field gradients and quadrupole couplings", "method": {"name": "r²SCAN", "program": "dft", "known_error": "These runs use's own PAW data, which differ from the ground state's."}, "notes": ["The gradients are for atoms at rest. Vzz is the tensor's principal value of largest size. A coupling is the size of eQVzz/h, for the isotope's tabulated quadrupole moment Q (Stone, IAEA, INDC(NDS)-0833, 2021).", "Spin–orbit coupling is left out, which can move the gradients at and beside Au and Sb. In our tests it moved some heavy elements' by next to nothing, and Bi's in Bi₂Se₃ by over half."], "caution": "Some of these results are doubtful; see the notes after them.", "structure": {"cell": {"a": 3.912, "c": 19.676}, "sites": [["Au", "6c", 0, 0, 0.2485], ["Sb", "3a", 0, 0, 0], ["Se", "3b", 0, 0, 0.5]], "relaxed_in": "r²SCAN", "starting_structure": "a calculated one from the Alexandria database"}, "values": {"sites": {"Au": {"Vzz_1e21_V_per_m2": -2.23, "asymmetry": 0.0, "Vzz_axis": "along c", "isotope": "197Au", "quadrupole_coupling_size_MHz": 29.5, "highest_NQR_line_MHz": 14.7}, "Sb": {"Vzz_1e21_V_per_m2": -6.6, "asymmetry": 0.0, "isotope": "121Sb", "quadrupole_coupling_size_MHz": 86.6, "highest_NQR_line_MHz": 26.0}, "Se": {"Vzz_1e21_V_per_m2": 8.27, "asymmetry": 0.0}}}, "ground_state": {"method": "r²SCAN", "program": "dft", "energy_above_hull_meV_per_atom": 114, "magnetic_order": "none"}, "notes_on_the_results": {"notes": ["By Löwdin's projections in the DFT code, Au's d orbitals hold 9.60 electrons, and dxy + dx²−y² − (dxz + dyz)/2 − dz² is +0.01, with z along the axis of Vzz. These counts move charge from anions to cations, so they compare only between sites with like neighbours, and to about 0.03 electron. A positive imbalance makes Vzz more positive, but uneven p orbitals, which aren't counted, often outweigh it.", "The gradient at Au is less sure than the known error says. Those of linear gold(I) were 11 to 38% too small, and those of square-planar gold(III) up to 1.9 mm/s off, most of all where the measured one is near zero.", "At Sb and Se, a coarser mesh of k-points may change the gradient by up to a quarter, or by 0.04 × 10²¹ V/m² where it is small."]}, "run_times": {"this_property": ["r²SCAN single point with electric field gradients (4 atoms, 13,500 k-points): 2.0 min on 4 vCPUs (Intel Xeon).", "r²SCAN single point with electric field gradients on a coarser k-mesh as a check (4 atoms, 5,324 k-points): 30 s on 4 vCPUs (Intel Xeon).", "r²SCAN single point (4 atoms, 2,916 k-points): 42 s on 4 vCPUs (Intel Xeon).", "Together these used 13 vCPU-minutes."]}}